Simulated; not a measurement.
{"formula": "AcFeO3", "space_group": "Imma", "property": "magnetic ordering temperature, exchange couplings and magnons", "method": {"name": "r²SCAN linear response, with a classical Monte Carlo", "program": "The DFT code and UppASD 6.0.2", "known_error": "On insulators it came within a fifth of the measured ordering temperature for 10 of 16 in our first test, but within a quarter for only 3 of 11 in a second, where it gave 0.5 to 5 times the measured one."}, "notes": ["The spins are turned slightly, with all the electrons free to relax, and the energy is mapped on E = −Σ J e·e over pairs of unit vectors, so a positive J favours parallel spins.", "The magnons are from linear spin-wave theory without anisotropy.", "The response is on a k-mesh of 90 points, with 212 empty bands and a smearing of 0.05 eV.", "The response leaves out the U with which the crystal was relaxed.", "The Curie–Weiss temperature is much rougher than an ordering temperature, and can have the wrong sign where couplings compete.", "A coupling's neighbours are the number of such pairs that an atom of its first site has, on average.", "With the same couplings, quantum spins S would have mean-field and Curie–Weiss temperatures (S + 1)/S times as large as these classical ones.", "For Cr, Mn, Fe and Ni, r²SCAN's couplings are about 1.1 to 1.7 times too strong (judging by Alaei et al., arXiv:2504.15764). Classical spins order too low, which partly hides that in the temperature.", "The values leave out spin–orbit coupling.", "The remaining notes are on the crystal's structure and ground state.", "In our tests on oxides, the gap in r²SCAN with a U missed measured ones by 0.5 eV on average, and was about as often too wide as too narrow.", "r²SCAN+U can choose the wrong magnetic order, or give one to a crystal that really has none."], "values": {"neel_temperature_K": 712, "mean_field_temperature_K": 960, "curie_weiss_temperature_K": -877, "model_keeps_the_order": true, "magnon_bandwidth_meV": 110, "fastest_magnon_speed_km_per_s": 40, "mean_spins_with_what_they_induce_μB": {"Fe": 4.68}, "chief_couplings": [{"pair": "Fe–Fe", "distance_Å": 3.98, "neighbours": 2, "spins": "opposed", "J_meV": -38.0}, {"pair": "Fe–Fe", "distance_Å": 4.0, "neighbours": 4, "spins": "opposed", "J_meV": -39.8}, {"pair": "Fe–Fe", "distance_Å": 7.99, "neighbours": 4, "spins": "parallel", "J_meV": 1.6}]}, "structure": {"cell": {"a": 5.627, "b": 7.953, "c": 5.674}, "sites": [["Fe", "4a", 0, 0, 0], ["Ac", "4e", 0, 0.25, 0.4974], ["O", "4e", 0, 0.25, 0.9463], ["O", "8g", 0.25, 0.0284, 0.25]], "relaxed_in": "r²SCAN+U (U = 2.5 eV on Fe)", "starting_structure": "a calculated one from the Open Quantum Materials Database"}, "ground_state": {"method": "r²SCAN+U", "program": "dft", "energy_above_hull_meV_per_atom": 0, "magnetic_order": "antiferromagnetic"}, "notes_on_the_results": {"notes": ["In this calculation it is an insulator.", "All of one atom's couplings add up to: Fe +248 meV. In such a sum each counts as positive where it favours this order. The model fades them out between 7 and 14 Å, and each sum is of the faded ones, though the chief couplings are given whole. In the model, parallel spins lie 237 meV per spin above this order, with the structure held.", "In the model this order is stable against every small turn, so no spiral, canting or other order lies lower.", "The remaining notes are on the crystal's structure and ground state.", "The crystal's relaxation began in space group Pnma with 20 atoms in the primitive cell, and ended within 0.03 Å of the higher symmetry of space group Imma."]}, "run_times": {"this_property": ["r²SCAN single point (20 atoms, 72 k-points, spin-polarised, light settings): 26 s on 16 vCPUs (Intel Xeon).", "r²SCAN single point with exchange couplings (20 atoms, 90 k-points, spin-polarised): 9.8 min on 16 vCPUs (Intel Xeon).", "UppASD, classical Heisenberg Monte Carlo temperature scan with the model's ground state and spin waves (4 spins and 356 couplings per cell, supercells of some thousands of spins): 20 s on 16 vCPUs (Intel Xeon).", "Together these used 2.8 vCPU-hours."]}}